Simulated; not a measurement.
{"formula": "ScSbO3", "space_group": "R3m", "property": "electronic permittivity and Born charges", "method": {"name": "HSE06 perturbation theory, with the ions held, on the structure from r²SCAN", "program": "dft", "known_error": "In our tests of HSE06 on 19 crystals without moments, the electronic permittivity was typically 2% from the measured one, and at worst 35% too low."}, "notes": ["The indices and the reflectance, at normal incidence, hold well below the gap and above the vibrations, and the polarisability is by Clausius and Mossotti's relation. A single permittivity is a mean over directions, and the single index and the reflectance follow from the mean electronic permittivity. The principal indices are listed lowest first, and the birefringence is their spread.", "Tensors have x along a and y in the plane of a and b, and a Born tensor is that of the atom at its site's listed position, with a row for each direction of the field.", "The structure's stability wasn't tested in HSE06.", "The values leave out spin–orbit coupling.", "The remaining notes are on the crystal's structure and ground state.", "The gap in r²SCAN is typically 20 to 30% too narrow, by our tests."], "structure": {"cell": {"a": 5.857, "c": 7.466}, "sites": [["Sc", "3a", 0, 0, 0], ["Sb", "3a", 0, 0, 0.3939], ["O", "9b", 0.182, 0.818, 0.8879]], "relaxed_in": "r²SCAN", "starting_structure": "a calculated one from the Alexandria database"}, "values": {"electronic_permittivity": 4.09, "refractive_index": 2.02, "principal_refractive_indices": [1.957, 2.055, 2.055], "birefringence": 0.098, "reflectance_below_the_gap": 0.114, "electronic_polarisability_Å3_per_formula_unit": 8.96, "electronic_permittivity_tensor": [[4.22, 0, 0], [0, 4.22, 0], [0, 0, 3.83]], "born_charges_e": [{"site": "Sc", "mean": 3.91, "tensor": [[4.13, 0, 0], [0, 4.13, 0], [0, 0, 3.46]]}, {"site": "Sb", "mean": 3.16, "tensor": [[3.28, 0, 0], [0, 3.28, 0], [0, 0, 2.94]]}, {"site": "O", "mean": -2.36, "tensor": [[-2.95, 0.83, -0.03], [0.83, -1.99, 0.02], [0.21, -0.12, -2.13]]}]}, "ground_state": {"method": "r²SCAN", "program": "dft", "energy_above_hull_meV_per_atom": 67, "magnetic_order": "none"}, "run_times": {"this_property": ["HSE06 single point (5 atoms, 32 k-points): 8 s on 16 vCPUs (Intel Xeon).", "HSE06 DFPT permittivity and Born charges with their ground state (5 atoms, 32 k-points, further k-points of its own for the field's response): 16 s on 16 vCPUs (Intel Xeon).", "Together these used 6.4 vCPU-minutes."]}}